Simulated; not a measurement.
{"material": "amorphous SiO₂/largely crystalline HfO₂ with an oxide layer of 75% Ge and 25% Y", "family": "dipole layers between amorphous silica and largely crystalline hafnia", "design": {"dopant": "Ge", "codopant": "Y", "share": 25}, "added_cations_1e14_per_cm2": {"Ge": 5.44, "Y": 1.81}, "method": "Learned potentials made this structure. NEP89 quenched the two films, and PET-MAD relaxed them, and then, with every mass set to 25 u, melted the middle of the stack at 5000 K, held it at 3200 K for 4.5 ps, cooled it to 1400 K in 9 ps and then to 100 K, and relaxed it. r²SCAN at 500 eV (PAW, Γ point, dipole correction) then relaxed it for up to 12 steps, towards 0.12 eV/Å. Atoms tagged 0 stayed where the potentials put them, and those tagged 2 moved as one body. The undoped stacks' and crystalline oxides' values were calculated beforehand in the DFT code, with the same PAW files. A threshold shift is the vacuum step of a blank, which is the same stack with a layer of HfO₂, less this stack's.", "check_against_measurements": "This method missed its check: for six elements, differences between mean shifts were 0.32 V off, where 0.25 was allowed and predicting no change gives 0.44. That supports a large change's direction, and not its size. The other quantities are unchecked. No measured shift was compared for Ge. Measured with Y alone, in other stacks: −0.14 V for 0.1 nm of its oxide, and −0.22 V for 0.7 nm (Zheng et al., IEEE Transactions on Electron Devices, 2022).", "limits": "There is no silicon channel, gate metal or fixed charge, and the layer was put at the interface by hand. The potentials have no explicit long-range electrostatics. PET-MAD's energies favour large dipoles more than r²SCAN's do, so it probably exaggerates differences between layers. The slab's free faces can set its gap. The melt's height is fixed by an assumed volume for each oxide, which the added thickness mostly repeats.", "note": "This is one small glass. Its step scatters from glass to glass by 0.6 to 1.2 V, depending on the layer, so only the mean of many is a prediction. A state's shares are as the DFT code divides it among the atoms, and another division would give other shares.", "zero_of_the_shifts": "The blank only adds HfO₂ to HfO₂, which should shift nothing, yet its vacuum step lies 0.26 ± 0.05 V from that of the stack with no layer, for an unknown cause. So the zero of these shifts is unsure by about that much, and those from the blank were mostly more negative than the measured ones. This layer's mean shift is negative from the blank and positive from the stack with no layer, so the calculation doesn't show which way it moves a threshold.", "threshold_shift_of_all_cells_V": {"mean": -0.084, "standard_error": 0.071, "cells": 126, "mean_from_the_stack_with_no_layer": 0.177}, "r2SCAN": {"vacuum_step_hafnia_less_silica_eV": 0.081, "slab_gap_eV": 2.817, "highest_filled_state_shares": {"Si": 0.0, "O": 0.95, "Hf": 0.05, "Y": 0.0, "Ge": 0.0}, "lowest_empty_state_shares": {"Si": 0.07, "O": 0.53, "Hf": 0.0, "Y": 0.04, "Ge": 0.36}, "threshold_shift_V": -0.702, "largest_force_left_eV_per_angstrom": 0.119, "dopants": {"Ge": {"effective_coordination_number": 4.12, "oxygen_bond_angstrom": 1.773, "share_of_its_oxygens_on_Si": 0.52, "share_of_its_oxygens_on_Hf": 0.35}, "Y": {"effective_coordination_number": 4.4, "oxygen_bond_angstrom": 2.23, "share_of_its_oxygens_on_Si": 0.9, "share_of_its_oxygens_on_Hf": 0.0}}, "Si_O_Si_bridges": 39, "oxygens_on_one_Si": 18, "O_O_bonds": 0}, "structure_from_the_learned_potentials": {"cell_angstrom": [10.5, 10.5, 30.0], "elements": "Si O O Si Si O O O O Si O O O Si O Si O Si O O O O Si O Si Si Si Si O O Si O O O Si Si Si Si O O O O Si O O O Si O O O O O O O O Si O O O O O O O O O Si O Si O Si O Si O O O Hf O O Hf O Hf Hf Hf O O Hf Hf O Hf O O O Hf O Hf O O O O O Hf Hf O O Hf O Hf O O O O O O Hf Hf O O Hf O O O O O Hf O Hf O O O Hf O Hf O O O Hf Hf O O Hf O O O O O O O O O O Y O Ge O O Ge O Y Ge O Ge O Ge O O O Ge", "tags": "01111010111010101101110001110011001101001000010100111111110111100010000121221121212121122221121111212221221111211112212212112222221221121211212111111111111111111111111", "positions_angstrom": [[6.169, 8.598, 8.858], [10.314, 1.451, 12.129], [9.558, 3.132, 10.063], [9.114, 0.436, 11.757], [3.77, 3.264, 16.94], [3.147, 6.063, 7.099], [4.566, 3.41, 11.859], [7.966, 6.501, 6.356], [5.446, 8.072, 10.185], [5.327, 10.118, 13.822], [8.142, 5.479, 15.936], [3.481, 0.656, 8.519], [7.347, 7.924, 15.463], [1.668, 5.991, 7.79], [1.556, 0.014, 13.361], [1.436, 3.488, 6.49], [8.613, 2.038, 14.611], [1.178, 1.519, 13.023], [7.749, 8.847, 9.05], [2.0, 1.517, 19.358], [5.363, 1.124, 10.528], [2.646, 4.958, 11.272], [9.06, 3.06, 6.836], [9.16, 4.525, 7.48], [2.323, 1.757, 8.707], [9.313, 4.306, 11.116], [7.575, 6.3, 12.043], [0.781, 6.779, 10.506], [2.502, 4.258, 5.477], [5.231, 5.897, 5.699], [8.843, 7.896, 9.762], [9.255, 3.714, 12.642], [0.892, 1.212, 9.228], [1.892, 6.64, 9.269], [5.222, 7.827, 11.751], [8.162, 2.665, 13.222], [6.396, 6.218, 6.843], [2.8, 6.164, 12.369], [6.425, 4.864, 7.78], [9.197, 1.808, 7.869], [1.658, 7.988, 18.214], [5.918, 7.503, 7.699], [6.14, 3.351, 7.203], [2.119, 2.193, 7.154], [5.834, 2.175, 8.273], [2.957, 2.901, 9.681], [3.899, 4.96, 6.127], [3.687, 7.44, 11.943], [10.445, 3.09, 5.896], [4.702, 3.563, 6.454], [1.347, 6.994, 12.079], [2.22, 2.38, 12.125], [10.406, 5.435, 10.764], [8.307, 6.371, 13.472], [5.985, 6.467, 12.278], [3.051, 3.392, 11.214], [7.838, 4.991, 11.101], [9.092, 0.496, 10.133], [7.493, 2.953, 6.321], [1.578, 8.541, 15.548], [8.085, 7.503, 11.122], [10.396, 8.147, 10.287], [7.765, 1.42, 12.152], [9.209, 6.753, 8.687], [0.376, 6.528, 6.869], [5.028, 0.92, 8.938], [4.907, 1.06, 13.194], [9.854, 1.72, 9.352], [5.696, 10.062, 8.438], [9.309, 6.097, 7.239], [1.32, 4.409, 7.85], [8.429, 6.798, 15.068], [7.461, 10.101, 22.705], [5.693, 3.373, 20.708], [2.207, 2.365, 24.471], [5.711, 3.737, 22.995], [4.463, 3.138, 18.453], [1.84, 6.364, 20.431], [3.963, 6.32, 24.098], [5.744, 9.813, 17.17], [2.211, 3.735, 22.998], [5.692, 9.783, 19.175], [9.21, 8.987, 22.998], [4.032, 9.524, 14.548], [5.714, 5.175, 24.522], [7.81, 2.489, 20.234], [0.436, 7.918, 20.122], [7.46, 7.575, 22.514], [0.463, 6.322, 24.098], [0.458, 7.574, 22.514], [9.211, 7.616, 24.471], [5.788, 8.647, 20.904], [2.431, 9.994, 19.017], [5.713, 10.425, 24.521], [8.881, 5.073, 17.743], [7.151, 0.646, 19.753], [9.556, 6.36, 20.41], [9.234, 3.722, 20.963], [2.208, 7.615, 24.473], [4.385, 2.555, 15.645], [2.21, 8.986, 22.999], [7.463, 6.322, 24.097], [3.956, 7.574, 22.515], [1.702, 5.934, 16.549], [0.461, 1.072, 24.096], [0.461, 10.1, 22.708], [0.475, 4.861, 20.548], [7.448, 3.623, 18.631], [2.217, 8.844, 20.843], [9.976, 7.376, 15.172], [0.457, 2.323, 22.512], [2.211, 3.174, 17.171], [9.821, 3.521, 16.633], [5.757, 4.793, 19.169], [7.527, 7.335, 20.381], [9.211, 10.425, 24.521], [3.954, 2.323, 22.512], [0.614, 2.394, 18.118], [0.463, 4.851, 22.708], [2.212, 10.424, 24.522], [2.229, 3.706, 20.876], [5.708, 2.367, 24.467], [3.958, 5.885, 18.761], [3.812, 7.228, 20.424], [2.214, 5.174, 24.523], [3.961, 1.073, 24.096], [9.208, 2.367, 24.467], [3.961, 4.85, 22.708], [5.709, 7.616, 24.47], [9.211, 3.737, 22.996], [0.339, 9.792, 19.139], [7.462, 1.073, 24.094], [3.96, 10.099, 22.708], [4.208, 0.513, 19.904], [0.884, 2.5, 14.285], [5.71, 8.987, 22.997], [3.689, 2.382, 20.277], [7.456, 2.326, 22.511], [4.269, 4.839, 16.46], [8.887, 10.193, 18.928], [9.212, 5.175, 24.521], [9.126, 8.856, 20.786], [7.462, 4.852, 22.706], [0.094, 4.295, 18.737], [6.616, 3.225, 13.179], [9.837, 6.923, 17.801], [4.033, 8.582, 19.017], [5.68, 9.114, 12.581], [7.31, 6.042, 18.74], [3.211, 5.528, 13.75], [0.48, 8.706, 13.54], [4.08, 7.593, 16.402], [10.13, 2.264, 15.478], [9.418, 1.669, 19.216], [6.656, 10.381, 14.684], [3.316, 6.222, 17.136], [9.248, 9.598, 12.573], [4.756, 4.134, 14.294], [0.696, 7.396, 16.749], [8.547, 10.106, 16.954], [5.698, 2.003, 11.998], [5.635, 6.141, 20.645], [7.12, 9.532, 16.156], [7.434, 8.669, 18.912], [0.236, 1.117, 16.624], [2.977, 10.35, 17.149], [3.234, 9.09, 16.019]]}, "structure_after_r2SCAN": {"cell_angstrom": [10.5, 10.5, 30.0], "elements": "Si O O Si Si O O O O Si O O O Si O Si O Si O O O O Si O Si Si Si Si O O Si O O O Si Si Si Si O O O O Si O O O Si O O O O O O O O Si O O O O O O O O O Si O Si O Si O Si O O O Hf O O Hf O Hf Hf Hf O O Hf Hf O Hf O O O Hf O Hf O O O O O Hf Hf O O Hf O Hf O O O O O O Hf Hf O O Hf O O O O O Hf O Hf O O O Hf O Hf O O O Hf Hf O O Hf O O O O O O O O O O Y O Ge O O Ge O Y Ge O Ge O Ge O O O Ge", "tags": "01111010111010101101110001110011001101001000010100111111110111100010000121221121212121122221121111212221221111211112212212112222221221121211212111111111111111111111111", "positions_angstrom": [[6.169, 8.598, 8.858], [10.368, 1.456, 12.09], [9.559, 3.139, 10.047], [9.162, 0.434, 11.756], [3.8, 3.161, 16.95], [3.147, 6.063, 7.099], [4.63, 3.371, 11.804], [7.966, 6.501, 6.356], [5.451, 8.07, 10.188], [5.381, 10.118, 13.84], [8.254, 5.45, 15.956], [3.481, 0.656, 8.519], [7.393, 7.879, 15.44], [1.668, 5.991, 7.79], [1.613, 0.022, 13.312], [1.436, 3.488, 6.49], [8.674, 1.997, 14.585], [1.224, 1.529, 13.001], [7.749, 8.847, 9.05], [2.061, 1.421, 19.341], [5.378, 1.103, 10.521], [2.733, 4.972, 11.222], [9.06, 3.06, 6.836], [9.16, 4.525, 7.48], [2.323, 1.757, 8.707], [9.331, 4.307, 11.117], [7.615, 6.303, 12.061], [0.798, 6.78, 10.517], [2.502, 4.258, 5.477], [5.231, 5.897, 5.699], [8.854, 7.901, 9.764], [9.29, 3.704, 12.634], [0.892, 1.212, 9.228], [1.892, 6.64, 9.269], [5.258, 7.84, 11.768], [8.199, 2.658, 13.226], [6.396, 6.218, 6.843], [2.851, 6.145, 12.362], [6.425, 4.864, 7.78], [9.197, 1.808, 7.869], [1.74, 7.912, 18.198], [5.918, 7.503, 7.699], [6.14, 3.351, 7.203], [2.119, 2.193, 7.154], [5.834, 2.175, 8.273], [2.967, 2.908, 9.656], [3.899, 4.96, 6.127], [3.726, 7.447, 11.99], [10.445, 3.09, 5.896], [4.702, 3.563, 6.454], [1.392, 6.976, 12.072], [2.259, 2.416, 12.113], [10.432, 5.43, 10.769], [8.366, 6.337, 13.478], [6.03, 6.49, 12.285], [3.109, 3.399, 11.188], [7.861, 4.998, 11.103], [9.107, 0.489, 10.129], [7.493, 2.953, 6.321], [1.671, 8.495, 15.544], [8.12, 7.504, 11.132], [10.414, 8.144, 10.274], [7.804, 1.416, 12.141], [9.209, 6.753, 8.687], [0.376, 6.528, 6.869], [5.028, 0.92, 8.938], [4.966, 1.064, 13.205], [9.854, 1.72, 9.352], [5.696, 10.062, 8.438], [9.309, 6.097, 7.239], [1.32, 4.409, 7.85], [8.499, 6.767, 15.078], [7.517, 9.952, 22.702], [5.749, 3.248, 20.696], [2.264, 2.217, 24.468], [5.768, 3.588, 22.993], [4.5, 3.051, 18.453], [1.894, 6.254, 20.399], [4.019, 6.172, 24.096], [5.782, 9.721, 17.17], [2.267, 3.587, 22.995], [5.746, 9.682, 19.186], [9.267, 8.838, 22.995], [4.091, 9.509, 14.558], [5.77, 5.026, 24.519], [7.864, 2.382, 20.228], [0.492, 7.801, 20.098], [7.516, 7.426, 22.511], [0.519, 6.173, 24.096], [0.514, 7.425, 22.511], [9.267, 7.468, 24.469], [5.842, 8.522, 20.894], [2.491, 9.9, 19.034], [5.769, 10.276, 24.518], [8.96, 5.002, 17.776], [7.208, 0.533, 19.775], [9.612, 6.238, 20.382], [9.295, 3.597, 20.958], [2.264, 7.466, 24.471], [4.439, 2.433, 15.676], [2.266, 8.837, 22.997], [7.519, 6.173, 24.095], [4.012, 7.425, 22.512], [1.754, 5.872, 16.514], [0.517, 0.924, 24.093], [0.517, 9.951, 22.705], [0.538, 4.743, 20.561], [7.513, 3.535, 18.639], [2.275, 8.718, 20.831], [10.036, 7.368, 15.182], [0.513, 2.175, 22.509], [2.239, 3.088, 17.153], [9.847, 3.447, 16.643], [5.817, 4.688, 19.169], [7.575, 7.227, 20.376], [9.267, 10.276, 24.519], [4.011, 2.175, 22.51], [0.66, 2.277, 18.123], [0.519, 4.702, 22.706], [2.268, 10.275, 24.519], [2.28, 3.584, 20.87], [5.765, 2.218, 24.464], [4.024, 5.799, 18.73], [3.863, 7.118, 20.413], [2.27, 5.025, 24.52], [4.018, 0.924, 24.094], [9.264, 2.218, 24.465], [4.018, 4.701, 22.705], [5.765, 7.468, 24.467], [9.268, 3.589, 22.993], [0.395, 9.696, 19.146], [7.518, 0.924, 24.092], [4.017, 9.951, 22.705], [4.26, 0.41, 19.915], [0.92, 2.492, 14.269], [5.767, 8.839, 22.994], [3.753, 2.275, 20.287], [7.513, 2.177, 22.508], [4.283, 4.732, 16.431], [8.938, 10.082, 18.946], [9.268, 5.026, 24.519], [9.18, 8.731, 20.777], [7.518, 4.704, 22.703], [0.169, 4.173, 18.745], [6.655, 3.213, 13.186], [9.929, 6.849, 17.811], [4.096, 8.48, 19.017], [5.724, 9.139, 12.571], [7.363, 5.951, 18.742], [3.241, 5.449, 13.72], [0.552, 8.714, 13.575], [4.15, 7.499, 16.363], [10.181, 2.225, 15.472], [9.466, 1.554, 19.203], [6.713, 10.358, 14.7], [3.371, 6.139, 17.111], [9.32, 9.601, 12.574], [4.732, 3.987, 14.293], [0.77, 7.346, 16.74], [8.589, 10.038, 16.968], [5.767, 1.973, 11.988], [5.686, 6.016, 20.642], [7.165, 9.474, 16.162], [7.48, 8.563, 18.907], [0.283, 1.042, 16.581], [3.043, 10.28, 17.171], [3.334, 9.028, 16.04]]}, "run_times": ["melt and quench of 2 cells with the learned potential PET-MAD, 64 runs (167 atoms): 2,322 to 6,673 s each on 4 vCPUs (AMD EPYC, Intel Xeon).", "r²SCAN relaxation, 127 runs (167 atoms): 107 to 737 s each on 16 vCPUs (AMD EPYC, Intel Xeon).", "HSE06 single point, 4 runs (167 atoms): 471 to 529 s each on 16 vCPUs (AMD EPYC)."]}